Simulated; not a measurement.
{"series": "Loss of Ph from MPhCl as a radical, in the gas", "what_changes": "the central atom, M", "about": "These values are gathered from the members' own records, and the series may have further members that aren't given here. A pair of members is compared in the methods that have both. The methods disagree on it if two put it in opposite orders, each by more than any stated margin, and it's otherwise too close to tell if one is within that margin. Signs are counted likewise. A percentage is null where the mean size is within the margin. Agreement between methods doesn't show that they're right.", "quantities": [{"quantity": "the reaction's enthalpy at 298 K, in kJ/mol", "methods_and_checks": ["Single points, in Gaussian bases, on PBE0-D3(BJ) structures, with shared vibrational and spin–orbit terms. CCSD(T) is in a triple-zeta basis, with MP2's correction to quadruple zeta. A member may never have been made. The check that follows covers only the members that are marked as within it. On 36 measured main-group bond enthalpies (nearly all to H, halogens or alkyls, and none of them to Ga or In), ωB97M-V is off by a mean of 10 kJ/mol (3.1%), and passes the marks that were set beforehand."], "members": [{"member": "MgPhCl", "ωB97M-V": 310.6, "PBE0-D3(BJ)": 284.7, "r²SCAN-D4": 270.7, "ωB97M(2)": 298.4, "CCSD(T)": 304.5}, {"member": "SePhCl", "ωB97M-V": 302.9, "PBE0-D3(BJ)": 300.4, "r²SCAN-D4": 284.3, "ωB97M(2)": 313.9, "CCSD(T)": 306.8}, {"member": "TePhCl", "note": "TeCl has a degenerate ground state, whose spin–orbit lowering (about 22 kJ/mol to first order) is treated only roughly, and may be missed in part or wholly. Every method shares that error.", "ωB97M-V": 260.8, "PBE0-D3(BJ)": 259.1, "r²SCAN-D4": 241.3, "ωB97M(2)": 273.0, "CCSD(T)": 267.4}], "agreement": {"margin": 4.0, "all methods": {"on_each_member's_sign": {"agree": 3, "disagree": 0}, "on_each_pair's_order": {"agree": 2, "disagree": 1}}, "PBE0-D3(BJ) against ωB97M-V": {"on_each_member's_sign": {"agree": 3, "disagree": 0}, "on_each_pair's_order": {"agree": 2, "disagree": 1}, "mean_difference": -10.0, "mean_absolute_difference_as_percent_of_the_mean_size": 3.4, "mean_absolute_difference_in_changes_between_members_as_percent_of_their_mean_size": 48.6}, "r²SCAN-D4 against ωB97M-V": {"on_each_member's_sign": {"agree": 3, "disagree": 0}, "on_each_pair's_order": {"agree": 2, "disagree": 1}, "mean_difference": -26.0, "mean_absolute_difference_as_percent_of_the_mean_size": 8.9, "mean_absolute_difference_in_changes_between_members_as_percent_of_their_mean_size": 42.8}, "ωB97M(2) against ωB97M-V": {"on_each_member's_sign": {"agree": 3, "disagree": 0}, "on_each_pair's_order": {"agree": 2, "disagree": 1}, "mean_difference": 3.67, "mean_absolute_difference_as_percent_of_the_mean_size": 4.0, "mean_absolute_difference_in_changes_between_members_as_percent_of_their_mean_size": 49.0}, "CCSD(T) against ωB97M-V": {"on_each_member's_sign": {"agree": 3, "disagree": 0}, "on_each_pair's_order": {"agree": 2, "disagree": 0, "too_close_to_tell": 1}, "mean_difference": 1.47, "mean_absolute_difference_as_percent_of_the_mean_size": 1.9, "mean_absolute_difference_in_changes_between_members_as_percent_of_their_mean_size": 25.5}}}, {"quantity": "the length of the bond that breaks, in Å", "methods_and_checks": ["Relaxed in PBE0-D3(BJ), in the DFT code. On 33 measured gas-phase bond lengths, PBE0-D3(BJ) is off by a mean of 0.009 Å (0.5%), and passes the marks that were set beforehand."], "members": [{"member": "MgPhCl", "PBE0-D3(BJ)": 2.062}, {"member": "SePhCl", "PBE0-D3(BJ)": 1.902}, {"member": "TePhCl", "PBE0-D3(BJ)": 2.098}]}]}